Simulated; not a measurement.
{"formula": "Ba2InAlSe5", "space_group": "Cmc2_1", "property": "electric field gradients and quadrupole couplings", "method": {"name": "r²SCAN+rVV10", "program": "dft", "known_error": "In our tests on 74 crystals, 83 quadrupole couplings of various elements lay typically 10% from the measured ones, and within 25% four times in five, though small ones can be far off."}, "notes": ["The gradients are for atoms at rest. Vzz is the tensor's principal value of largest size. A coupling is the size of eQVzz/h, for the isotope's tabulated quadrupole moment Q (Stone, IAEA, INDC(NDS)-0833, 2021). A site's number counts its element's sites in the structure's order.", "Spin–orbit coupling is left out, which can move the gradients at and beside In. In our tests it moved some heavy elements' by next to nothing, and Bi's in Bi₂Se₃ by over half.", "The remaining notes are on the crystal's structure and ground state.", "The gap in r²SCAN+rVV10 is typically 20 to 30% too narrow, by our tests."], "caution": "Some of these results are doubtful; see the notes after them.", "values": {"sites": {"Ba1": {"Vzz_1e21_V_per_m2": -8.79, "asymmetry": 0.22, "isotope": "137Ba", "quadrupole_coupling_size_MHz": 50.1, "highest_NQR_line_MHz": 25.3}, "Ba2": {"Vzz_1e21_V_per_m2": -3.19, "asymmetry": 0.98, "isotope": "137Ba", "quadrupole_coupling_size_MHz": 18.2, "highest_NQR_line_MHz": 10.5}, "In": {"Vzz_1e21_V_per_m2": 3.73, "asymmetry": 0.2, "isotope": "115In", "quadrupole_coupling_size_MHz": 69.7, "highest_NQR_line_MHz": 11.6}, "Al": {"Vzz_1e21_V_per_m2": -1.02, "asymmetry": 0.89, "Vzz_axis": "towards a neighbouring Se", "isotope": "27Al", "quadrupole_coupling_size_MHz": 3.62, "highest_NQR_line_MHz": 0.976}, "Se1": {"Vzz_1e21_V_per_m2": 17.2, "asymmetry": 0.51}, "Se2": {"Vzz_1e21_V_per_m2": -18.5, "asymmetry": 0.83}, "Se3": {"Vzz_1e21_V_per_m2": -6.57, "asymmetry": 0.92}, "Se4": {"Vzz_1e21_V_per_m2": 22.1, "asymmetry": 0.31}, "Se5": {"Vzz_1e21_V_per_m2": 14.2, "asymmetry": 0.24}}}, "structure": {"cell": {"a": 4.104, "b": 19.364, "c": 12.904}, "sites": [["Ba", "4a", 0, 0.1153, 0], ["Ba", "4a", 0, 0.1228, 0.3786], ["In", "4a", 0, 0.2214, 0.659], ["Al", "4a", 0, 0.436, 0.2401], ["Se", "4a", 0, 0.0472, 0.638], ["Se", "4a", 0, 0.2855, 0.0193], ["Se", "4a", 0, 0.3163, 0.2999], ["Se", "4a", 0, 0.3543, 0.6879], ["Se", "4a", 0, 0.4957, 0.3986]], "relaxed_in": "r²SCAN+rVV10", "starting_structure": "a calculated one from the Alexandria database"}, "ground_state": {"method": "r²SCAN+rVV10", "program": "dft", "energy_above_hull_meV_per_atom": 35, "magnetic_order": "none"}, "notes_on_the_results": {"notes": ["By Löwdin's projections, Al's p orbital along the axis of Vzz holds 0.55 electrons, and the two across it 0.55 each on average. These counts move charge from anions to cations, so they compare only between sites with like neighbours, and to about 0.03 electron. In our tests an imbalance of under 0.2 electron followed the gradient poorly.", "Where the asymmetry is near 1, Vzz's sign and axis say little."]}, "run_times": {"this_property": ["r²SCAN+rVV10 single point with electric field gradients (18 atoms, 80 k-points): 21 s on 16 vCPUs (AMD EPYC).", "r²SCAN+rVV10 single point (18 atoms, 80 k-points): 31 s on 16 vCPUs (AMD EPYC).", "Together these used 14 vCPU-minutes."]}}